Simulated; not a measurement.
{"formula": "MgV6O5F19", "space_group": "P1", "property": "electric field gradients and quadrupole couplings", "method": {"name": "r²SCAN+U+rVV10 (U = 1 eV on V)", "program": "dft", "known_error": "In our tests on 74 crystals, none a known magnet or with a U, 83 quadrupole couplings lay typically 10% from the measured ones, but small ones can be far off, and in four salts with nearly degenerate d orbitals Fe's Mössbauer splittings were mostly 1.6 to 3 times too large."}, "notes": ["The gradients are for atoms at rest. Vzz is the tensor's principal value of largest size. A coupling is the size of eQVzz/h, for the isotope's tabulated quadrupole moment Q (Stone, IAEA, INDC(NDS)-0833, 2021). A site's number counts its element's sites in the structure's order.", "The gradients are those of the magnetic state, whose order, uneven filling of the orbitals or slight distortion can give a site a gradient or an asymmetry that the structure's symmetry forbids. Where it makes a site's atoms differ, the largest is given. An NQR line leaves out the hyperfine field of that order, which would split it.", "The remaining notes are on the crystal's structure and ground state.", "In our tests on five chlorides and bromides, the gap in r²SCAN with a U was up to 1.5 eV too narrow. We have tested no fluoride, whose gap may be several eV too narrow.", "r²SCAN+U+rVV10 can choose the wrong magnetic order, or give one to a crystal that really has none.", "A U can give moments to a compound with one d electron that really has none, as it does the metal SrVO₃, and VO₂, whose ions really pair."], "caution": "Some of these results are doubtful; see the notes after them.", "values": {"sites": {"Mg": {"Vzz_1e21_V_per_m2": 0.78, "asymmetry": 0.93, "isotope": "25Mg", "quadrupole_coupling_size_MHz": 3.75, "highest_NQR_line_MHz": 1.0}, "V1": {"Vzz_1e21_V_per_m2": 4.22, "asymmetry": 0.27, "Vzz_axis": "along c (towards a neighbouring F)", "isotope": "51V", "quadrupole_coupling_size_MHz": 5.31, "highest_NQR_line_MHz": 1.13}, "V2": {"Vzz_1e21_V_per_m2": -8.92, "asymmetry": 0.52, "Vzz_axis": "at 88° to its shortest bond (to O)", "isotope": "51V", "quadrupole_coupling_size_MHz": 11.2, "highest_NQR_line_MHz": 2.34}, "V3": {"Vzz_1e21_V_per_m2": 10.7, "asymmetry": 0.61, "Vzz_axis": "at 90° to its shortest bond (to O)", "isotope": "51V", "quadrupole_coupling_size_MHz": 13.5, "highest_NQR_line_MHz": 2.78}, "V4": {"Vzz_1e21_V_per_m2": 5.05, "asymmetry": 0.14, "Vzz_axis": "at 67° to its shortest bond (to O)", "isotope": "51V", "quadrupole_coupling_size_MHz": 6.35, "highest_NQR_line_MHz": 1.36}, "V5": {"Vzz_1e21_V_per_m2": -3.65, "asymmetry": 0.31, "Vzz_axis": "at 89° to its shortest bond (to F)", "isotope": "51V", "quadrupole_coupling_size_MHz": 4.58, "highest_NQR_line_MHz": 0.973}, "V6": {"Vzz_1e21_V_per_m2": 11.0, "asymmetry": 0.51, "Vzz_axis": "at 89° to its shortest bond (to O)", "isotope": "51V", "quadrupole_coupling_size_MHz": 13.8, "highest_NQR_line_MHz": 2.88}, "O1": {"Vzz_1e21_V_per_m2": 2.91, "asymmetry": 0.51, "isotope": "17O", "quadrupole_coupling_size_MHz": 1.8, "highest_NQR_line_MHz": 0.516}, "O2": {"Vzz_1e21_V_per_m2": 3.24, "asymmetry": 0.54, "isotope": "17O", "quadrupole_coupling_size_MHz": 2.01, "highest_NQR_line_MHz": 0.572}, "O3": {"Vzz_1e21_V_per_m2": 4.19, "asymmetry": 0.89, "isotope": "17O", "quadrupole_coupling_size_MHz": 2.59, "highest_NQR_line_MHz": 0.698}, "O4": {"Vzz_1e21_V_per_m2": 3.66, "asymmetry": 0.91, "isotope": "17O", "quadrupole_coupling_size_MHz": 2.26, "highest_NQR_line_MHz": 0.608}, "O5": {"Vzz_1e21_V_per_m2": 3.61, "asymmetry": 0.94, "isotope": "17O", "quadrupole_coupling_size_MHz": 2.23, "highest_NQR_line_MHz": 0.596}, "F1": {"Vzz_1e21_V_per_m2": 12.1, "asymmetry": 0.24}, "F2": {"Vzz_1e21_V_per_m2": 9.24, "asymmetry": 0.33}, "F3": {"Vzz_1e21_V_per_m2": 13.4, "asymmetry": 0.19}, "F4": {"Vzz_1e21_V_per_m2": 7.6, "asymmetry": 0.9}, "F5": {"Vzz_1e21_V_per_m2": 8.27, "asymmetry": 0.6}, "F6": {"Vzz_1e21_V_per_m2": 6.42, "asymmetry": 0.49}, "F7": {"Vzz_1e21_V_per_m2": 7.68, "asymmetry": 0.65}, "F8": {"Vzz_1e21_V_per_m2": 5.24, "asymmetry": 0.18}, "F9": {"Vzz_1e21_V_per_m2": 7.62, "asymmetry": 0.91}, "F10": {"Vzz_1e21_V_per_m2": 14.8, "asymmetry": 0.08}, "F11": {"Vzz_1e21_V_per_m2": 13.9, "asymmetry": 0.04}, "F12": {"Vzz_1e21_V_per_m2": 7.86, "asymmetry": 0.87}, "F13": {"Vzz_1e21_V_per_m2": 8.93, "asymmetry": 0.26}, "F14": {"Vzz_1e21_V_per_m2": 6.34, "asymmetry": 0.25}, "F15": {"Vzz_1e21_V_per_m2": 9.08, "asymmetry": 0.5}, "F16": {"Vzz_1e21_V_per_m2": 7.69, "asymmetry": 0.94}, "F17": {"Vzz_1e21_V_per_m2": 5.4, "asymmetry": 0.09}, "F18": {"Vzz_1e21_V_per_m2": 13.9, "asymmetry": 0.04}, "F19": {"Vzz_1e21_V_per_m2": 9.61, "asymmetry": 0.48}}}, "structure": {"cell": {"a": 5.431, "b": 5.384, "c": 13.021, "alpha": 102.1, "beta": 89.82, "gamma": 91.32}, "sites": [["Mg", "1a", -0.0051, 0.002, -0.0199], ["V", "1a", 0.237, 0.6289, 0.8013], ["V", "1a", 0.2697, 0.3654, 0.1684], ["V", "1a", 0.2681, 0.9266, 0.4856], ["V", "1a", 0.6652, 0.1532, 0.8023], ["V", "1a", 0.7311, 0.8266, 0.1673], ["V", "1a", 0.7747, 0.4336, 0.4835], ["O", "1a", 0.4961, 0.5846, 0.1652], ["O", "1a", 0.4639, 0.9232, 0.8068], ["O", "1a", 0.4974, 0.4112, 0.8023], ["O", "1a", 0.4481, 0.7066, 0.4918], ["O", "1a", 1.0024, 0.2572, 0.479], ["F", "1a", 0.0085, 0.373, 0.8099], ["F", "1a", -0.0096, 0.0808, 0.1405], ["F", "1a", -0.0334, 0.756, 0.491], ["F", "1a", 0.2476, 0.0868, 0.6162], ["F", "1a", 0.2063, 0.369, 0.3007], ["F", "1a", 0.2356, 0.7286, 0.9468], ["F", "1a", 0.2427, 0.2627, 0.0188], ["F", "1a", 0.2068, 0.6085, 0.6691], ["F", "1a", 0.2441, 0.9063, 0.3507], ["F", "1a", 0.5215, 0.1917, 0.4769], ["F", "1a", 0.4892, 0.0772, 0.1631], ["F", "1a", 0.7243, 0.4537, 0.3532], ["F", "1a", 0.7603, 0.0687, 0.673], ["F", "1a", 0.7448, 0.77, 0.0227], ["F", "1a", 0.7451, 0.2232, 0.9443], ["F", "1a", 0.7265, 0.5433, 0.6173], ["F", "1a", 0.7734, 0.9387, 0.2988], ["F", "1a", 0.9905, 0.5905, 0.1628], ["F", "1a", 0.9634, 0.8777, 0.8255]], "relaxed_in": "r²SCAN+U+rVV10 (U = 1 eV on V)", "starting_structure": "a calculated one from the Materials Project"}, "ground_state": {"method": "r²SCAN+U+rVV10", "program": "dft", "energy_above_hull_meV_per_atom": 48, "magnetic_order": "antiferromagnetic"}, "notes_on_the_results": {"notes": ["By Löwdin's projections, V2's d orbitals hold 3.03 electrons, and dxy + dx²−y² − (dxz + dyz)/2 − dz² is −0.25, with z along the axis of Vzz; V3's d orbitals hold 3.04 electrons, and dxy + dx²−y² − (dxz + dyz)/2 − dz² is +0.31, with z along the axis of Vzz; V6's d orbitals hold 3.04 electrons, and dxy + dx²−y² − (dxz + dyz)/2 − dz² is +0.32, with z along the axis of Vzz. These counts move charge from anions to cations, so they compare only between sites with like neighbours, and to about 0.03 electron. A positive imbalance makes Vzz more positive, but uneven p orbitals, which aren't counted, often outweigh it.", "Where the asymmetry is near 1, Vzz's sign and axis say little.", "The remaining notes are on the crystal's structure and ground state.", "The crystal's relaxation moved far from the starting structure.", "Another structure of this formula, one from the Materials Project in space group P1 too but with its atoms arranged differently, lies 9 meV per atom below the crystal.", "The electrons with a U may settle in several states, and this is the lowest that a search found in this cell."]}, "run_times": {"this_property": ["r²SCAN+U+rVV10 single point with electric field gradients (62 atoms, 64 k-points, spin-polarised): 24 min on 16 vCPUs (Intel Xeon).", "r²SCAN+U+rVV10 single point (62 atoms, 64 k-points, spin-polarised): 20 min on 16 vCPUs (Intel Xeon).", "Together these used 12 vCPU-hours."]}}